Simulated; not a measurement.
{"formula": "Li2NpPuS4", "space_group": "P2/m", "property": "electric field gradients and quadrupole couplings", "method": {"name": "r²SCAN", "program": "dft", "known_error": "In our tests on 74 crystals, none a known magnet or with a U, 83 quadrupole couplings lay typically 10% from the measured ones, but small ones can be far off, and in four salts with nearly degenerate d orbitals Fe's Mössbauer splittings were mostly 1.6 to 3 times too large."}, "notes": ["The gradients are for atoms at rest. Vzz is the tensor's principal value of largest size. A coupling is the size of eQVzz/h, for the isotope's tabulated quadrupole moment Q (Stone, IAEA, INDC(NDS)-0833, 2021). A site's number counts its element's sites in the structure's order.", "Spin–orbit coupling is left out, which can move the gradients at and beside Np and Pu. In our tests it moved some heavy elements' by next to nothing, and Bi's in Bi₂Se₃ by over half.", "The gradients are those of the magnetic state, whose order, uneven filling of the orbitals or slight distortion can give a site a gradient or an asymmetry that the structure's symmetry forbids. Where it makes a site's atoms differ, the largest is given. An NQR line leaves out the hyperfine field of that order, which would split it.", "The remaining notes are on the crystal's structure and ground state.", "A partly filled 5f shell has several states in r²SCAN, and a calculation can end in one that is up to 0.1 eV per atom above the lowest, with another gap and another ranking of the magnetic orders.", "The ground state's moments on neptunium and plutonium are the spins alone, without the orbital moments that spin–orbit coupling brings. The real moments on neptunium and plutonium, and their order, may be quite different, or they may vanish.", "r²SCAN puts the filled 5f levels of neptunium and plutonium too high and the empty ones too low, so the real gap may be much wider than r²SCAN's.", "The ground state's two gaps alone don't show whether spin–orbit coupling has inverted the bands.", "With spin–orbit coupling a gap in r²SCAN is usually too narrow, unless the bands are inverted, so it needn't be nearer the real one than the gap without.", "r²SCAN can choose the wrong magnetic order, or give one to a crystal that really has none."], "caution": "The crystal's structure or ground state is in some doubt; see the notes after the results.", "structure": {"cell": {"a": 6.587, "b": 4.038, "c": 6.946, "beta": 110.6}, "sites": [["Li", "1a", 0, 0, 0], ["Li", "1f", 0, 0.5, 0.5], ["Np", "1e", 0.5, 0.5, 0], ["Pu", "1g", 0.5, 0, 0.5], ["S", "2m", 0.2465, 0, 0.7484], ["S", "2n", 0.2472, 0.5, 0.2492]], "relaxed_in": "r²SCAN", "starting_structure": "a calculated one from the Alexandria database"}, "values": {"sites": {"Li1": {"Vzz_1e21_V_per_m2": 0.027, "asymmetry": 0.08, "Vzz_axis": "at 57° to its shortest bond (to S)", "isotope": "7Li", "quadrupole_coupling_size_MHz": 0.026, "highest_NQR_line_MHz": 0.013}, "Li2": {"Vzz_1e21_V_per_m2": 0.028, "asymmetry": 0.05, "Vzz_axis": "at 62° to its shortest bond (to S)", "isotope": "7Li", "quadrupole_coupling_size_MHz": 0.027, "highest_NQR_line_MHz": 0.014}, "Np": {"Vzz_1e21_V_per_m2": null}, "Pu": {"Vzz_1e21_V_per_m2": null}, "S1": {"Vzz_1e21_V_per_m2": 0.41, "asymmetry": 0.14, "isotope": "33S", "quadrupole_coupling_size_MHz": 0.693, "highest_NQR_line_MHz": 0.347}, "S2": {"Vzz_1e21_V_per_m2": 0.54, "asymmetry": 0.45, "isotope": "33S", "quadrupole_coupling_size_MHz": 0.904, "highest_NQR_line_MHz": 0.467}}}, "ground_state": {"method": "r²SCAN", "program": "dft", "energy_above_hull_meV_per_atom": 17, "magnetic_order": "ferromagnetic", "kind_of_order_is_decided_in_this_method": false}, "notes_on_the_results": {"notes": ["In 10²¹ V/m², Vzz comes out as +10.6 (asymmetry 0.01) at Np and +13.4 (asymmetry 0.31) at Pu. That isn't given as a value, since the f shell may be partly filled, and this calculation can't be relied on for which of its orbitals are filled.", "The remaining notes are on the crystal's structure and ground state.", "The magnetic order is undecided, since the states that were compared may fill their orbitals differently.", "The gap depends on the magnetic order: on the k-points of the final runs in r²SCAN, an order with opposed spins at +12.8 meV per Np or Pu atom has a gap about 0.5 eV wider than the given order's.", "An earlier run with moments ended about 29 meV per atom below the ground state that is given, in a state of the electrons that the final runs didn't find again. So the crystal's energy is probably too high by about that, and the differences between its magnetic orders are in doubt."]}, "run_times": {"this_property": ["r²SCAN single point with electric field gradients (8 atoms, 240 k-points, spin-polarised): 2.2 min on 16 vCPUs (Intel Xeon)."]}}